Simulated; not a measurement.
{"formula": "CaFe2O2(AsO4)2", "space_group": "C2/m", "property": "magnetic ordering temperature, exchange couplings and magnons", "method": {"name": "r²SCAN+U (U = 2.5 eV on Fe) fit to collinear orders' energies, with a classical Monte Carlo", "program": "The DFT code and UppASD 6.0.2", "known_error": "On oxides and fluorides with a U it was mostly too low, and came within a quarter of the measured ordering temperature for 7 of 9 in our first test but only 1 of 11 in a second, where it gave 0.1 to 2 times the measured one, and it was far too high for a ferromagnetic iodide."}, "notes": ["The couplings are from the energies of collinear orders, with the relaxed crystal held. 14 runs were made, in cells of up to 30 atoms. The k-meshes have 50 to 120 points.", "The Curie–Weiss temperature is much rougher than an ordering temperature, and can have the wrong sign where couplings compete.", "A coupling's neighbours are the number of such pairs that an atom of its first site has, on average.", "With the same couplings, quantum spins S would have mean-field and Curie–Weiss temperatures (S + 1)/S times as large as these classical ones.", "With a U the couplings and magnons may still be too strong. Classical spins order too low, which can hide that in the temperature.", "The remaining notes are on the crystal's structure and ground state.", "In our tests on oxides, the gap in r²SCAN with a U missed measured ones by 0.5 eV on average, and was about as often too wide as too narrow.", "r²SCAN+U can choose the wrong magnetic order, or give one to a crystal that really has none."], "caution": "Some of these results are doubtful; see the notes after them.", "values": {"neel_temperature_K": 15, "mean_field_temperature_K": 113, "curie_weiss_temperature_K": 99, "model_keeps_the_order": true, "magnon_bandwidth_meV": 36, "fastest_magnon_speed_km_per_s": 0.81, "mean_spins_with_what_they_induce_μB": {"Fe": 4.0}, "chief_couplings": [{"pair": "Fe–Fe", "distance_Å": 2.94, "neighbours": 2, "spins": "parallel", "J_meV": 17.5}, {"pair": "Fe–Fe", "distance_Å": 4.42, "neighbours": 2, "spins": "opposed", "J_meV": 0.48}, {"pair": "Fe–Fe", "distance_Å": 5.31, "neighbours": 2, "spins": "opposed", "J_meV": -2.1}, {"pair": "Fe–Fe", "distance_Å": 5.31, "neighbours": 2, "spins": "opposed", "J_meV": 0.7}, {"pair": "Fe–Fe", "distance_Å": 5.89, "neighbours": 2, "spins": "parallel", "J_meV": -3.8}]}, "structure": {"cell": {"a": 8.846, "b": 5.886, "c": 7.706, "beta": 113.95}, "sites": [["Ca", "2a", 0, 0, 0], ["Fe", "4f", 0.25, 0.25, 0.5], ["As", "4i", 0.4236, 0, 0.2161], ["O", "4i", 0.1719, 0, 0.5724], ["O", "4i", 0.2721, 0, 0.0043], ["O", "4i", 0.3347, 0, 0.3792], ["O", "8j", 0.0461, 0.2651, 0.2597]], "relaxed_in": "r²SCAN+U (U = 2.5 eV on Fe)", "starting_structure": "a calculated one from the Alexandria database"}, "ground_state": {"method": "r²SCAN+U", "program": "dft", "energy_above_hull_meV_per_atom": 156, "magnetic_order": "antiferromagnetic"}, "notes_on_the_results": {"notes": ["They are fitted to E = −Σ J e·e over pairs of unit vectors, so a positive J favours parallel spins. There are 6 couplings, out to 7.2 Å, which take in those of longer bonds. Of the couplings, 1 is too small to tell from none, and taken as none. The fit misses the energies by 0.04 meV per spin, where those energies span 38 meV per spin.", "All of one atom's couplings add up to: Fe +29.2 meV. In such a sum each counts as positive where it favours this order. In the model, parallel spins lie 1.8 meV per spin above this order, with the structure held.", "In the model this order is stable against every small turn, so no spiral, canting or other order lies lower.", "In one direction its order has next to no stiffness, since its layers or chains are hardly coupled or since couplings cancel, and a lone layer or chain of such spins never quite orders. So the Monte Carlo's figure is only an estimate: the temperature at which the order spreads across the finite sample that was simulated, or across one of its layers. Whether and where the real crystal orders would depend on its anisotropy and on quantum fluctuations, which are left out.", "The magnons are from linear spin-wave theory without anisotropy. The long waves' speed in the slowest direction couldn't be settled.", "The remaining notes are on the crystal's structure and ground state.", "Another structure of this formula, one from the Materials Project in space group Cccm, lies 18 meV per atom below the crystal."]}, "run_times": {"this_property": ["r²SCAN+U single point, 14 runs (spin-polarised): from 12 s (15 atoms, 120 k-points) to 30 s (30 atoms, 60 k-points) on 16 vCPUs (AMD EPYC), summing to 4.8 min.", "UppASD, classical Heisenberg Monte Carlo temperature scan with the model's ground state and spin waves (4 spins and 20 couplings per cell, supercells of some thousands of spins): 55 s on 16 vCPUs (AMD EPYC).", "Together these used 91 vCPU-minutes."]}}